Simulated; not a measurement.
{"formula": "W3MnB4", "space_group": "Pmm2", "property": "plasma frequency and Fermi velocity", "method": {"name": "r²SCAN", "program": "The DFT code and BoltzTraP2 26.3.1", "known_error": "In our tests on 28 metals, its plasma frequencies missed the measured ones by 13% in the median and were mostly too high, most of all in the magnets Fe and FeSn, at 1.7 and 2.6 times the measured."}, "notes": ["BoltzTraP2 interpolated the bands from 435 irreducible k-points. The sums over the Fermi surface are at 300 K, without spin–orbit coupling. The plasma frequency is Drude's, unscreened. All electrons are taken to have one mean free path λ, which isn't calculated. Correlations that make electrons heavier are left out.", "These are the figures of the magnetic order that is given, and can change much with that order.", "The remaining notes are on the crystal's structure and ground state.", "r²SCAN can give a metal moments that are too large, or that the real one lacks, and can choose the wrong order."], "structure": {"cell": {"a": 3.068, "b": 3.138, "c": 8.272}, "sites": [["W", "1a", 0, 0, 0], ["W", "1b", 0, 0.5, 0.4893], ["W", "1c", 0.5, 0, 0.7022], ["Mn", "1d", 0.5, 0.5, 0.2102], ["B", "1a", 0, 0, 0.2773], ["B", "1b", 0, 0.5, 0.7913], ["B", "1c", 0.5, 0, 0.4005], ["B", "1d", 0.5, 0.5, 0.9181]], "relaxed_in": "r²SCAN", "starting_structure": "a calculated one from the Materials Project"}, "values": {"plasma_frequency_eV": 4.86, "rms_fermi_velocity_1e5_m_per_s": 5.54, "resistivity_times_mean_free_path_1e-16_ohm_m2": 12.4, "lowest_plasma_frequency_eV": 4.28, "highest_plasma_frequency_eV": 5.63, "resistivity_times_mean_free_path_along_best_axis_1e-16_ohm_m2": 8.72, "resistivity_times_mean_free_path_along_worst_axis_1e-16_ohm_m2": 16.0, "spin_polarisation_of_current_percent": -21}, "ground_state": {"method": "r²SCAN", "program": "dft", "energy_above_hull_meV_per_atom": 5, "magnetic_order": "ferromagnetic"}, "notes_on_the_results": {"notes": ["The plasma frequency is 5.63 eV along a, 4.55 along c and 4.28 along b, with a root mean square of 4.86.", "The resistivity times λ is 8.72 × 10⁻¹⁶ Ω m² along a, 15.3 along c and 16.0 along b, with a harmonic mean of 12.4.", "The mean plasma frequency is 3.05 eV for the majority spin and 3.78 eV for the minority spin, which add in squares. In these sums the two spins have 0.13 and 0.16 states per eV and atom, with root-mean-square velocities of 5.17 and 5.83 × 10⁵ m/s. With one relaxation time, the current's spin polarisation is 21%, in favour of the minority spin."]}, "run_times": {"this_property": ["r²SCAN single point with band energies, 2 runs (8 atoms, 1,024 k-points, spin-polarised): 23 s (bands at 168 k-points) and 26 s (bands at 435 k-points) on 16 vCPUs (AMD EPYC).", "BoltzTraP2, band interpolation and Boltzmann transport, 2 runs (8 atoms, 10 bands): 11 s (435 irreducible k-points) and 12 s (168 irreducible k-points) on 4 vCPUs.", "r²SCAN single point with band energies (8 atoms, 1,024 k-points, bands at 320 k-points, spin-polarised): 22 s on 16 vCPUs (AMD EPYC).", "Together these used 20 vCPU-minutes."]}}